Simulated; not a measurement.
{"formula": "Ca5Zn3", "space_group": "I4/mcm", "property": "electron–phonon coupling and superconductivity", "method": {"name": "An attempt at harmonic phonons and their coupling to the electrons by linear response in r²SCAN, without spin–orbit coupling", "program": "dft", "known_error": "In our tests, several metals that have been made had an imaginary phonon in PBEsol, and of the 48 that didn't, three had one in r²SCAN."}, "notes": ["The run wasn't on the structure given, but on the one to which it relaxes again in r²SCAN without moments."], "caution": "The crystal's structure or ground state is in some doubt; see the notes after the results.", "structure": {"cell": {"a": 7.784, "c": 15.521}, "sites": [["Ca", "4c", 0, 0, 0], ["Ca", "16l", 0.1735, 0.6735, 0.1471], ["Zn", "4a", 0, 0, 0.25], ["Zn", "8h", 0.3868, 0.8868, 0]], "relaxed_in": "r²SCAN", "starting_structure": "a calculated one from the Materials Project"}, "values": {"electron_phonon_coupling_lambda": null, "superconducting_temperature_K": null}, "ground_state": {"method": "r²SCAN", "program": "dft", "energy_above_hull_meV_per_atom": 0, "magnetic_order": "ferromagnetic"}, "notes_on_the_results": {"notes": ["No value is given. The ground state has moments, which a run in PBEsol didn't keep, and this calculation is of the crystal without them.", "In r²SCAN it has an imaginary harmonic phonon, of 4.1i meV at q = (0, 0, 1) in the reciprocal axes of the cell that is given. The crystal may distort, or be held by its atoms' own motion, or the functional may be wrong. A mode this small can also come from too few k-points. In that phonon, Ca has 71% of the atoms' mean square displacement and Zn 29%. That displacement is 71% along c and 29% in the plane of a and b. Of the mean square motion between Ca and its nearest neighbours (Zn), 2% is along the bonds and the rest across them.", "The remaining notes are on the crystal's structure and ground state.", "DFT often gives a metal weak moments that the real one lacks, so this one's may not be real."]}, "run_times": {"this_property": ["r²SCAN single point, 2 runs (16 atoms): 13 s (3×3×3 k-mesh) and 20 s (200 k-points) on 4 vCPUs (Intel Xeon).", "r²SCAN relaxation (16 atoms, 75 k-points, 5 steps): 22 s on 16 vCPUs (Intel Xeon).", "r²SCAN DFPT electron–phonon coupling with its ground state, Boltzmann resistivity and Eliashberg equations, stopped early after an imaginary phonon (16 atoms, 108 k-points, 4-point q-mesh): 4.4 min on 60 vCPUs (Intel Xeon).", "Together these used 4.5 vCPU-hours."]}}